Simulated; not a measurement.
{"formula": "AgNiP4O12", "space_group": "C2/c", "property": "effective masses", "method": {"name": "r²SCAN+U without spin–orbit coupling or phonons, as the bare bands' conductivity masses, averaged over each edge's carriers at 300 K", "program": "The DFT code and BoltzTraP2 26.3.1"}, "notes": ["A carrier's mass is the harmonic mean over directions.", "The distance to the next band is the least at one k-point, among the states within 0.1 eV of the edge.", "The moments are held in their order, which a real crystal may have lost at 300 K. Another order, even of nearly the same energy, can halve or double a heavy mass.", "Values are capped at 50 mₑ. A heavier mass is only rough, and the interpolation's noise can make it far too light.", "These masses can depend strongly on the U, and with the same U two codes differed by a quarter in one of our tests. Real carriers in such a crystal may hop as small polarons, which are left out.", "The remaining notes are on the crystal's structure and ground state.", "r²SCAN+U can choose the wrong magnetic order, or give one to a crystal that really has none."], "caution": "Some of these results are doubtful; see the notes after them.", "values": {"electron_mass_mₑ": "over 50", "electron_masses_by_direction_mₑ": {"at 4° from c": "over 50", "at 4° from the normal to the bc plane": "over 50", "along b": "over 50"}, "electron_density_of_states_mass_mₑ": 18, "effective_density_of_conduction_states_at_300_K_per_cm3": 1.9e+21, "distance_to_the_next_conduction_band_of_its_spin_eV": 0.0, "hole_mass_mₑ": 9.5, "hole_masses_by_direction_mₑ": {"at 11° from the normal to the ab plane": 7.9, "at 11° from a": 9.8, "along b": 12}, "hole_density_of_states_mass_mₑ": 5.8, "effective_density_of_valence_states_at_300_K_per_cm3": 3.5e+20, "distance_to_the_next_valence_band_of_its_spin_eV": 0.0}, "structure": {"cell": {"a": 12.395, "b": 8.358, "c": 9.7, "beta": 117.08}, "sites": [["Ag", "4e", 0, 0.5483, 0.25], ["Ni", "4c", 0.25, 0.25, 0], ["P", "8f", 0.0085, 0.2337, 0.4752], ["P", "8f", 0.1842, -0.0069, 0.7001], ["O", "8f", 0.0568, 0.3744, 0.4284], ["O", "8f", 0.0571, 0.2601, 0.9271], ["O", "8f", 0.0786, 0.1338, 0.1736], ["O", "8f", 0.1192, 0.1155, 0.559], ["O", "8f", 0.2214, 0.4084, 0.8276], ["O", "8f", 0.2195, 0.0707, 0.8503]], "relaxed_in": "r²SCAN+U (U = 2.4 eV on Ni)", "starting_structure": "a guess, made by putting other elements into another crystal's structure, and relaxing or resizing it with learned potentials"}, "ground_state": {"method": "r²SCAN+U", "program": "dft", "energy_above_hull_meV_per_atom": 3, "magnetic_order": "antiferromagnetic"}, "notes_on_the_results": {"notes": ["Electrons: 53 mₑ at 4° from c, 210 at 4° from the normal to the bc plane and 290 along b, with a harmonic mean of 110. Their density-of-states mass, with all bands and valleys, is 18.1 mₑ. At the edge's own wavevector, the next band of its spin lies 0.02 eV higher. Among the states within 0.1 eV of the edge, that vertical distance falls to zero.", "The gap of these bands, 1.08 eV, is well under HSE06's, 2.35, but HSE06 can overstate the gaps of such compounds, so either may be the nearer.", "The magnetic cell is twice as large as the crystal's primitive cell. That folds the bands, so the next band can be the same one, brought from another wavevector.", "The remaining notes are on the crystal's structure and ground state.", "The crystal has moments on Ag, which has no U, and in our tests on such compounds the gap in r²SCAN+U was typically a third of HSE06's."], "on_the_method": {"known_error": "We have no test on magnets or on bands as narrow as its electrons' and holes', whose masses depend strongly on the functional and the U, and whose real carriers often hop as small polarons."}}, "run_times": {"this_property": ["r²SCAN+U single point with band energies, 7 runs (72 atoms, 48 k-points, spin-polarised): from 1.9 min (bands at 7 k-points) to 6.7 min (bands at 160 k-points) on 16 vCPUs, summing to 38 min.", "BoltzTraP2, band interpolation and Boltzmann transport (72 atoms, 24 bands, 157 irreducible k-points): 7 s on 4 vCPUs (AMD EPYC).", "Together these used 10 vCPU-hours."]}}